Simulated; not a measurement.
{"formula": "K3Na3CrBr8", "space_group": "C2/m", "property": "magnetic ordering temperature, exchange couplings and magnons", "method": {"name": "r²SCAN+U+rVV10 (U = 1 eV on Cr) fit to collinear orders' energies, with a classical Monte Carlo", "program": "The DFT code and UppASD 6.0.2", "known_error": "On oxides and fluorides with a U it was mostly too low, and came within a quarter of the measured ordering temperature for 7 of 9 in our first test but only 1 of 11 in a second, where it gave 0.1 to 2 times the measured one, and it was far too high for a ferromagnetic iodide."}, "notes": ["These values belong to the calculated collinear order, which may well not be the real one, and another order would have others.", "The couplings are from the energies of collinear orders, with the relaxed crystal held. 10 runs were made, in cells of up to 30 atoms. The k-meshes have 12 to 15 points.", "The Curie–Weiss temperature is much rougher than an ordering temperature, and can have the wrong sign where couplings compete.", "A coupling's neighbours are the number of such pairs that an atom of its first site has, on average.", "With the same couplings, quantum spins S would have mean-field and Curie–Weiss temperatures (S + 1)/S times as large as these classical ones.", "With a U the couplings and magnons may still be too strong. Classical spins order too low, which can hide that in the temperature.", "The remaining notes are on the crystal's structure and ground state.", "In our tests on five chlorides and bromides, the gap in r²SCAN with a U was up to 1.5 eV too narrow.", "r²SCAN+U+rVV10 can choose the wrong magnetic order, or give one to a crystal that really has none.", "With a U, an order of the d orbitals can distort a crystal far more than it really does."], "caution": "Some of these results are doubtful; see the notes after them.", "structure": {"cell": {"a": 14.835, "b": 8.435, "c": 8.913, "beta": 123.75}, "sites": [["K", "2a", 0, 0, 0], ["K", "4e", 0.25, 0.25, 0], ["Na", "2d", 0, 0.5, 0.5], ["Na", "4f", 0.25, 0.25, 0.5], ["Cr", "2c", 0, 0, 0.5], ["Br", "4i", 0.2454, 0, 0.7253], ["Br", "4i", 0.2599, 0, 0.2785], ["Br", "8j", 0.0077, 0.2202, 0.3034]], "relaxed_in": "r²SCAN+U+rVV10 (U = 1 eV on Cr)", "starting_structure": "a calculated one from the Alexandria database"}, "values": {"curie_temperature_K": 2.0, "mean_field_temperature_K": 2.8, "curie_weiss_temperature_K": 2.8, "model_keeps_the_order": true, "magnon_bandwidth_meV": 0.79, "mean_spins_with_what_they_induce_μB": {"Cr": 4.0}, "chief_couplings": [{"pair": "Cr–Cr", "distance_Å": 8.44, "neighbours": 2, "J_meV": -0.03}, {"pair": "Cr–Cr", "distance_Å": 8.53, "neighbours": 4, "J_meV": 0.15}, {"pair": "Cr–Cr", "distance_Å": 8.88, "neighbours": 4, "J_meV": 0.04}, {"pair": "Cr–Cr", "distance_Å": 8.91, "neighbours": 2, "J_meV": -0.01}]}, "ground_state": {"method": "r²SCAN+U+rVV10", "program": "dft", "energy_above_hull_meV_per_atom": 29, "magnetic_order": "ferromagnetic", "kind_of_order_is_decided_in_this_method": false}, "notes_on_the_results": {"notes": ["They are fitted to E = −Σ J e·e over pairs of unit vectors, so a positive J favours parallel spins. There are 4 couplings, out to 8.9 Å, which take in those of longer bonds. The fit misses the energies by 0.01 meV per spin, where those energies span 0.79 meV per spin.", "All of one atom's couplings add up to: Cr +0.72 meV.", "In the model this order is stable against every small turn, so no spiral, canting or other order lies lower.", "The order's stiffness depends on distant couplings, which stand in for all longer ones, so the Monte Carlo's figure is rough.", "The magnons are from linear spin-wave theory without anisotropy, and the stiffness D of ħω = Dq² is 3.6 meV Å², the geometric mean of three principal values that run from 2.1 to 8.7. That is an exchange stiffness A of 0.01 pJ/m. But the long waves depend too much on distant couplings for that to be given as a value.", "The remaining notes are on the crystal's structure and ground state.", "The crystal's relaxation began in space group R-3m with 15 atoms in the primitive cell, and didn't keep that symmetry.", "The magnetic order is undecided, since the lowest states are too close to rank with confidence. The spins lie 8.4 Å or more apart and hardly couple, so they would be paramagnetic at all but the lowest temperatures.", "The gap depends on the order: in r²SCAN+U+rVV10 and on the same k-points, another state, with opposed spins and no net moment, has a gap that is 0.05 eV wider."]}, "run_times": {"this_property": ["r²SCAN+U+rVV10 single point, 10 runs (30 atoms, spin-polarised): from 15 s to 27 s (both of those: 12 k-points) on 16 vCPUs (Intel Xeon), summing to 3.2 min.", "UppASD, classical Heisenberg Monte Carlo temperature scan with the model's ground state and spin waves (1 spin and 6 couplings per cell, supercells of some thousands of spins): 22 s on 16 vCPUs (AMD EPYC).", "Together these used 58 vCPU-minutes."]}}